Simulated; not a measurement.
{"material": "Pd(111) on ZnO(11−20) (wurtzite structure)", "family": "metal films on oxides and halides", "design": {"metal": "Pd(111)", "substrate": "ZnO(11-20)"}, "interface": "Pd(111) on ZnO(11−20) (wurtzite structure)", "metal_structure": "fcc", "model": "A clean film on a clean face, at 0 K. It is strained to a common cell with at least six of its atoms to a layer, and never to a smaller one or a multiple of that, even where the two lattices match, so it usually meets the face at many different sites. The work of adhesion is the work to part them, or twice the metal's surface energy if that is less. The contact angle follows from it by the Young–Dupré equation.", "method": "r²SCAN+rVV10 with PAW at 450 eV, in the DFT code. The learned potential PET-MAD searched for the face's reconstruction and the film's placing, and DFT relaxed the lowest that it found, with the ceramic's lower half held and the film's outer layers rigid. There is no dipole correction. Each material's crystal and surface energy, and an insulator's band edges, were calculated once beforehand, and aren't among this design's timed runs.", "check_against_measurements": {"summary": "The work of adhesion was compared with published wetting, mostly read at second hand (Harding 1970, Ogino 1973, Li 1992, Gladkikh 2015, and others). Nearly all is of liquid drops, whose works were divided by 0.78, the median ratio of the liquids' measured tensions to the calculated surface energies. On 46 pairs, changes were 0.73 J/m² off, against 0.84 for predicting none, but changes of substrate alone were no better than predicting none, and Fe, Co and Ni on silica came out about 1 J/m² too low. So the least change is supported only for a change of metal. A single contact angle, fitted to all pairs, does better, at 0.60. Pairs that reacted in the laboratory were left out, though some are allowed here, such as Ti on MgO. The angle was not scored, and the height and the barrier are unchecked. Three pairs that were found later, on Y₂O₃ and BaTiO₃, were missed by 0.4 to 0.6 J/m², and leave those figures nearly as they are. Only 16 of the listed crystals were compared, so the rest are unchecked, as are films of Sb, Bi and compounds.", "properties": {"work of adhesion": {"bar": "missed, with an error in a change of 0.73 J/m² where at most 0.45 was allowed, and 73% of signs right where 80% were needed", "least_change_taken_as_resolved": "0.8 J/m²"}}, "failed": {"a work of adhesion's change between two substrates": "an error in a change of 0.68 J/m², against a bar of 0.45 and 0.60 for predicting no change"}}, "warnings": ["A barrier below about 1 eV may be no barrier at all, since r²SCAN's Fermi level stops near its own conduction edge, which lies up to 0.8 eV below HSE06's."], "work_of_adhesion_J_per_m2": 1.54, "work_to_part_J_per_m2": 1.54, "work_to_part_before_sides_relax_J_per_m2": 1.99, "work_to_part_by_PET_MAD_J_per_m2": 1.17, "contact_angle_degrees": 101, "metal_surface_energy_J_per_m2": 1.89, "ceramic_surface_energy_mean_of_both_faces_J_per_m2": 1.36, "first_layer_above_highest_ceramic_atom_angstrom": 2.05, "first_layer_to_nearest_ceramic_atom": {"Pd–Zn": {"least_angstrom": 2.47, "mean_angstrom": 2.69}, "Pd–O": {"least_angstrom": 2.15, "mean_angstrom": 2.68}}, "in_the_top_angstrom_of_a_cell_of_the_bare_face": "2 O and 2 Zn", "area_angstrom2": 87.1, "film_principal_strains": [0.0496, -0.0269], "angle_as_laid_between_film_shortest_in_plane_bond_and_face_shortest_repeat_degrees": 8.7, "k_mesh": [4, 2, 1], "electron_barrier_with_HSE06_edges_eV": 0.57, "ceramic_HSE06_gap_on_its_mesh_eV": 2.56, "barrier_range_over_the_middle_atoms_eV": 0.16, "barrier_definition": "The bulk's HSE06 conduction edge, lined up on the electrostatic potential at the slab's middle atoms, less the slab's r²SCAN+rVV10 Fermi level. The range is the span of those atoms' line-ups. That span is between single sites of a thin, relaxed slab, and isn't the mean's error. In 173 test designs the innermost atoms alone moved the mean by at most about 0.25 eV.", "bulk_HSE06_and_r2SCAN_edges_seconds_on_16_CPUs": 14, "structure_relaxed_by_PET_MAD": {"cell_angstrom": [[-5.586, 5.195, 0.0], [-5.586, -10.391, 0.0], [0.0, 0.0, 27.952]], "elements": ["Zn", "Zn", "Zn", "Zn", "Zn", "Zn", "O", "O", "O", "O", "O", "O", "Zn", "Zn", "Zn", "Zn", "Zn", "Zn", "O", "O", "O", "O", "O", "O", "Zn", "Zn", "Zn", "Zn", "Zn", "Zn", "O", "O", "O", "O", "O", "O", "Zn", "Zn", "Zn", "O", "O", "O", "Zn", "Zn", "Zn", "O", "O", "O", "Zn", "Zn", "Zn", "O", "O", "O", "Zn", "Zn", "Zn", "O", "O", "O", "Zn", "Zn", "Zn", "Zn", "Zn", "Zn", "O", "O", "O", "O", "O", "O", "Pd", "Pd", "Pd", "Pd", "Pd", "Pd", "Pd", "Pd", "Pd", "Pd", "Pd", "Pd", "Pd", "Pd", "Pd", "Pd", "Pd", "Pd", "Pd", "Pd", "Pd", "Pd", "Pd", "Pd", "Pd", "Pd", "Pd", "Pd", "Pd", "Pd", "Pd", "Pd", "Pd", "Pd", "Pd", "Pd", "Pd", "Pd", "Pd", "Pd", "Pd", "Pd", "Pd", "Pd", "Pd", "Pd", "Pd", "Pd", "Pd", "Pd", "Pd", "Pd"], "positions_angstrom": [[-3.511, -5.309, 5.737], [-9.097, -5.309, 5.737], [-3.511, -0.114, 5.737], [-7.66, -2.711, 5.732], [-7.66, -7.906, 5.732], [-2.074, -2.711, 5.732], [-9.349, -1.941, 5.5], [-3.763, 3.254, 5.5], [-3.763, -1.941, 5.5], [-7.411, -4.538, 5.5], [-1.825, 0.658, 5.5], [-7.411, 0.658, 5.5], [-6.493, 0.022, 7.08], [-6.493, -5.173, 7.08], [-0.907, 0.022, 7.08], [-4.68, -7.77, 7.082], [-4.68, 2.621, 7.082], [-4.68, -2.575, 7.082], [-6.534, -1.95, 7.118], [-6.534, -7.146, 7.118], [-6.534, 3.245, 7.118], [-10.225, -4.547, 7.119], [-4.639, 0.648, 7.119], [-4.639, -4.547, 7.119], [-3.724, -5.197, 8.748], [-9.31, -5.197, 8.748], [-3.724, -0.002, 8.748], [-7.448, -2.6, 8.748], [-7.448, -7.795, 8.748], [-1.862, -2.6, 8.748], [-9.31, -1.973, 8.748], [-3.724, 3.222, 8.748], [-3.724, -1.973, 8.748], [-7.448, -4.571, 8.748], [-1.862, 0.624, 8.748], [-7.448, 0.624, 8.748], [-6.494, -0.012, 10.328], [-6.55, -5.199, 10.384], [-0.912, 0.019, 10.353], [-6.528, -1.981, 10.376], [-6.528, -7.18, 10.383], [-6.504, 3.237, 10.353], [-4.655, -7.792, 10.358], [-4.638, 2.612, 10.368], [-4.672, -2.613, 10.337], [-10.214, -4.575, 10.388], [-4.639, 0.633, 10.375], [-4.677, -4.584, 10.357], [-3.728, -5.208, 11.957], [-9.288, -5.166, 12.04], [-3.704, -0.021, 11.978], [-9.307, -1.975, 11.989], [-3.684, 3.249, 11.988], [-3.739, -1.981, 11.964], [-7.439, -2.542, 12.044], [-7.416, -7.812, 12.04], [-1.881, -2.586, 11.943], [-7.432, -4.517, 12.036], [-1.85, 0.604, 12.004], [-7.476, 0.647, 11.901], [-6.521, 0.194, 13.496], [-6.513, -5.129, 13.642], [-0.946, -0.155, 13.555], [-4.659, -7.796, 13.573], [-4.574, 2.603, 13.569], [-4.723, -2.596, 13.528], [-6.481, -1.785, 13.562], [-6.465, -7.073, 13.558], [-6.52, 3.078, 13.583], [-10.344, -4.554, 13.562], [-4.624, 0.657, 13.548], [-4.593, -4.551, 13.57], [-10.928, -4.252, 15.74], [-13.974, -0.223, 15.7], [-11.436, -1.473, 15.747], [-13.171, -5.768, 15.834], [-10.541, -6.987, 15.892], [-13.593, -3.022, 15.669], [-12.717, -8.538, 15.534], [-15.718, -4.64, 15.675], [-14.901, -10.162, 15.517], [-12.31, -11.479, 15.67], [-15.244, -7.393, 15.877], [-14.41, -13.016, 15.746], [-17.438, -8.984, 15.843], [-11.938, -2.994, 17.965], [-9.348, -4.155, 17.996], [-12.375, -0.165, 17.991], [-14.138, -4.525, 17.981], [-11.528, -5.726, 18.041], [-14.505, -1.759, 18.002], [-13.633, -7.367, 18.023], [-11.109, -8.572, 17.982], [-15.798, -8.958, 18.017], [-13.27, -10.126, 17.774], [-16.28, -6.12, 17.992], [-15.403, -11.723, 17.935], [-12.823, -12.914, 18.026], [-12.913, -1.675, 20.206], [-10.334, -2.874, 20.206], [-7.756, -4.073, 20.206], [-15.061, -3.274, 20.206], [-12.483, -4.472, 20.206], [-9.905, -5.671, 20.206], [-14.631, -6.071, 20.206], [-12.053, -7.27, 20.206], [-16.78, -7.67, 20.206], [-14.202, -8.869, 20.206], [-11.624, -10.068, 20.206], [-16.35, -10.467, 20.206], [-13.772, -11.666, 20.206], [-10.907, -4.339, 22.452], [-13.915, -0.343, 22.452], [-11.337, -1.542, 22.452], [-13.056, -5.938, 22.452], [-10.478, -7.137, 22.452], [-13.486, -3.14, 22.452], [-12.626, -8.735, 22.452], [-15.634, -4.739, 22.452], [-14.775, -10.334, 22.452], [-12.196, -11.533, 22.452], [-15.204, -7.536, 22.452], [-14.345, -13.132, 22.452], [-17.353, -9.135, 22.452]]}, "structure_relaxed_by_DFT": {"cell_angstrom": [[-5.586, 5.195, 0.0], [-5.586, -10.391, 0.0], [0.0, 0.0, 27.952]], "elements": ["Zn", "Zn", "Zn", "Zn", "Zn", "Zn", "O", "O", "O", "O", "O", "O", "Zn", "Zn", "Zn", "Zn", "Zn", "Zn", "O", "O", "O", "O", "O", "O", "Zn", "Zn", "Zn", "Zn", "Zn", "Zn", "O", "O", "O", "O", "O", "O", "Zn", "Zn", "Zn", "O", "O", "O", "Zn", "Zn", "Zn", "O", "O", "O", "Zn", "Zn", "Zn", "O", "O", "O", "Zn", "Zn", "Zn", "O", "O", "O", "Zn", "Zn", "Zn", "Zn", "Zn", "Zn", "O", "O", "O", "O", "O", "O", "Pd", "Pd", "Pd", "Pd", "Pd", "Pd", "Pd", "Pd", "Pd", "Pd", "Pd", "Pd", "Pd", "Pd", "Pd", "Pd", "Pd", "Pd", "Pd", "Pd", "Pd", "Pd", "Pd", "Pd", "Pd", "Pd", "Pd", "Pd", "Pd", "Pd", "Pd", "Pd", "Pd", "Pd", "Pd", "Pd", "Pd", "Pd", "Pd", "Pd", "Pd", "Pd", "Pd", "Pd", "Pd", "Pd", "Pd", "Pd", "Pd", "Pd", "Pd", "Pd"], "positions_angstrom": [[-3.511, -5.309, 5.737], [-9.097, -5.309, 5.737], [-3.511, -0.114, 5.737], [-7.66, -2.711, 5.732], [-7.66, -7.906, 5.732], [-2.074, -2.711, 5.732], [-9.349, -1.941, 5.5], [-3.763, 3.254, 5.5], [-3.763, -1.941, 5.5], [-7.411, -4.538, 5.5], [-1.825, 0.658, 5.5], [-7.411, 0.658, 5.5], [-6.493, 0.022, 7.08], [-6.493, -5.173, 7.08], [-0.907, 0.022, 7.08], [-4.68, -7.77, 7.082], [-4.68, 2.621, 7.082], [-4.68, -2.575, 7.082], [-6.534, -1.95, 7.118], [-6.534, -7.146, 7.118], [-6.534, 3.245, 7.118], [-10.225, -4.547, 7.119], [-4.639, 0.648, 7.119], [-4.639, -4.547, 7.119], [-3.724, -5.197, 8.748], [-9.31, -5.197, 8.748], [-3.724, -0.002, 8.748], [-7.448, -2.6, 8.748], [-7.448, -7.795, 8.748], [-1.862, -2.6, 8.748], [-9.31, -1.973, 8.748], [-3.724, 3.222, 8.748], [-3.724, -1.973, 8.748], [-7.448, -4.571, 8.748], [-1.862, 0.624, 8.748], [-7.448, 0.624, 8.748], [-6.499, -0.017, 10.333], [-6.552, -5.203, 10.385], [-0.914, 0.012, 10.354], [-6.528, -1.982, 10.362], [-6.529, -7.179, 10.368], [-6.502, 3.236, 10.339], [-4.662, -7.796, 10.355], [-4.64, 2.606, 10.37], [-4.675, -2.62, 10.336], [-10.223, -4.574, 10.365], [-4.648, 0.632, 10.357], [-4.686, -4.586, 10.342], [-3.751, -5.215, 11.957], [-9.298, -5.17, 12.019], [-3.714, -0.026, 11.968], [-9.315, -1.977, 11.97], [-3.676, 3.251, 11.967], [-3.739, -1.981, 11.947], [-7.452, -2.543, 12.03], [-7.416, -7.825, 12.024], [-1.888, -2.591, 11.924], [-7.448, -4.514, 12.011], [-1.863, 0.595, 11.983], [-7.504, 0.644, 11.88], [-6.554, 0.222, 13.491], [-6.571, -5.132, 13.64], [-0.972, -0.16, 13.554], [-4.646, -7.794, 13.574], [-4.538, 2.614, 13.575], [-4.727, -2.594, 13.509], [-6.474, -1.764, 13.508], [-6.453, -7.073, 13.512], [-6.494, 3.069, 13.532], [-10.378, -4.548, 13.498], [-4.66, 0.674, 13.49], [-4.654, -4.545, 13.528], [-10.954, -4.214, 15.7], [-13.981, -0.177, 15.654], [-11.443, -1.429, 15.712], [-13.198, -5.72, 15.811], [-10.548, -6.936, 15.866], [-13.619, -2.969, 15.618], [-12.721, -8.487, 15.479], [-15.738, -4.604, 15.631], [-14.894, -10.13, 15.464], [-12.307, -11.462, 15.629], [-15.247, -7.363, 15.855], [-14.422, -12.975, 15.723], [-17.442, -8.949, 15.817], [-11.943, -2.978, 17.92], [-9.35, -4.147, 17.948], [-12.371, -0.158, 17.942], [-14.144, -4.502, 17.942], [-11.53, -5.707, 17.991], [-14.496, -1.75, 17.949], [-13.616, -7.365, 17.974], [-11.104, -8.563, 17.926], [-15.791, -8.961, 17.964], [-13.265, -10.11, 17.704], [-16.284, -6.109, 17.946], [-15.404, -11.711, 17.895], [-12.824, -12.904, 17.986], [-12.904, -1.698, 20.143], [-10.326, -2.897, 20.143], [-7.748, -4.096, 20.143], [-15.052, -3.297, 20.143], [-12.474, -4.496, 20.143], [-9.896, -5.695, 20.143], [-14.623, -6.094, 20.143], [-12.045, -7.293, 20.143], [-16.771, -7.693, 20.143], [-14.193, -8.892, 20.143], [-11.615, -10.091, 20.143], [-16.342, -10.49, 20.143], [-13.763, -11.689, 20.143], [-10.899, -4.362, 22.389], [-13.907, -0.366, 22.389], [-11.328, -1.565, 22.389], [-13.047, -5.961, 22.389], [-10.469, -7.16, 22.389], [-13.477, -3.163, 22.389], [-12.618, -8.759, 22.389], [-15.625, -4.762, 22.389], [-14.766, -10.357, 22.389], [-12.188, -11.556, 22.389], [-15.196, -7.56, 22.389], [-14.336, -13.155, 22.389], [-17.344, -9.158, 22.389]]}, "run_times": ["search of a film's placings with PET-MAD (124 atoms): 104 s on 16 vCPUs (AMD EPYC).", "r²SCAN+rVV10 relaxation of a slab, 5 runs (52 to 124 atoms): 27 to 339 s each on 16 vCPUs (AMD EPYC, Intel Xeon).", "r²SCAN+rVV10 levels of a slab (124 atoms): 106 s on 16 vCPUs (AMD EPYC)."]}